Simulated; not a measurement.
{"formula": "KTi2F7", "space_group": "P2/m", "property": "Bader charges", "method": {"name": "r²SCAN+U (U = 1.4 eV on Ti), with Bader's analysis of the density", "program": "our DFT code", "known_error": "In our tests on over 100 crystals, our DFT code's and VASP's mean charges of an element differed by 0.01 e in the median, and by about 0.3 e at most, in perchlorates, where our DFT code's match a calculation with all the electrons."}, "notes": ["A Bader charge is not an oxidation state: in a salt it's usually smaller, and in an alloy it also counts how the atoms share the space.", "Our own script averages the atoms' charges, and gives any maximum of the density on a bond between two like atoms of a non-metal or metalloid to those atoms.", "The remaining notes are on the crystal's structure and ground state.", "In our tests on five chlorides and bromides, the gap in r²SCAN with a U was up to 1.5 eV too narrow. We have tested no fluoride, whose gap may be several eV too narrow.", "r²SCAN+U can choose the wrong magnetic order, or give one to a crystal that really has none.", "A U can give moments to a compound with one d electron that really has none, as it does the metal SrVO₃, and VO₂, whose ions really pair.", "With a U, an order of the d orbitals can distort a crystal far more than it really does."], "values": {"mean_charges_e": {"K": 0.92, "Ti": 2.23, "F": -0.77}, "mean_basin_volumes_Å3": {"K": 19.4, "Ti": 7.9, "F": 13.9}}, "structure": {"cell": {"a": 6.02, "b": 4.002, "c": 6.183, "beta": 116.64}, "sites": [["K", "1a", 0, 0, 0], ["Ti", "2n", 0.3085, 0.5, 0.6955], ["F", "1h", 0.5, 0.5, 0.5], ["F", "2m", 0.2975, 0, 0.6996], ["F", "2n", 0.0339, 0.5, 0.3296], ["F", "2n", 0.3374, 0.5, 0.0549]], "relaxed_in": "r²SCAN+U (U = 1.4 eV on Ti)", "starting_structure": "a calculated one from the Materials Project"}, "ground_state": {"method": "r²SCAN+U", "program": "our DFT code", "energy_above_hull_meV_per_atom": 3, "magnetic_order": "antiferromagnetic"}, "notes_on_the_results": {"notes": ["The remaining notes are on the crystal's structure and ground state.", "The crystal's relaxation began in space group Cmmm with 10 atoms in the primitive cell, and didn't keep that symmetry."]}, "run_times": {"this_property": ["Our DFT code, r²SCAN+U single point with Bader charges (20 atoms, 144 k-points, spin-polarised): 21 s on 16 vCPUs (AMD EPYC)."]}}